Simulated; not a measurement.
{"formula": "Ba7Ca2Mn3V2O20", "space_group": "R-3m", "property": "relaxed structure and formation energy", "method": {"name": "r²SCAN+U (U = 1.7 eV on Mn and 1 eV on V)", "program": "dft", "known_error": "On oxides and halides with a U in our tests, it missed measured formation enthalpies by 0.03 eV per atom and volumes by 1% on average. Its competing phases and elements may have used one too. Put on one zero, their energies agreed within 0.13 meV per atom in nine of ten, but about one magnetic run in fifty ended in another state."}, "notes": ["A learned potential took the relaxation's first steps, and DFT finished it. No distortion of lower symmetry was looked for, except any that an order of spins or orbitals brings, so the crystal may be unstable against one.", "The hull is built from a list of measured and predicted phases of these elements, in the same method. Most of those were relaxed by a learned potential and then loosely by DFT, which in a few left the potential's cell as it was.", "The energies of the metals with a U, and of O₂, F₂ and Cl₂, each have a shift that is fitted to measured formation enthalpies.", "A label such as Ba1 counts that element's sites, in the structure's order.", "The formation energy is relative to bcc Ba, fcc Ca, Mn's fitted energy, V's fitted energy and O₂'s fitted energy.", "Our list of phases has no other structure of this formula, so none was compared.", "The relaxed crystal is itself among the listed phases, one from the Materials Project.", "Its gap is called direct or indirect in the zone of the magnetic cell, which is twice as large as the crystal's primitive cell and folds its bands.", "In our tests on oxides, the gap in r²SCAN with a U missed measured ones by 0.5 eV on average, and was about as often too wide as too narrow.", "r²SCAN+U can choose the wrong magnetic order, or give one to a crystal that really has none."], "structure": {"cell": {"a": 5.839, "c": 51.516}, "sites": [["Ba", "3a", 0, 0, 0], ["Ba", "6c", 0, 0, 0.1456], ["Ba", "6c", 0, 0, 0.2264], ["Ba", "6c", 0, 0, 0.3885], ["Ca", "6c", 0, 0, 0.0746], ["Mn", "3b", 0, 0, 0.5], ["Mn", "6c", 0, 0, 0.451], ["V", "6c", 0, 0, 0.3029], ["O", "6c", 0, 0, 0.3355], ["O", "18h", 0.1462, 0.8538, 0.4768], ["O", "18h", 0.1527, 0.8473, 0.5689], ["O", "18h", 0.1594, 0.8406, 0.7088]], "relaxed_in": "r²SCAN+U (U = 1.7 eV on Mn and 1 eV on V)", "before_relaxation": {"source": "a calculated one from the Materials Project", "space_group": "R-3m", "cell": {"a": 5.914, "c": 52.112}, "sites": [["Ba", "3a", 0, 0, 0], ["Ba", "6c", 0, 0, 0.1459], ["Ba", "6c", 0, 0, 0.2261], ["Ba", "6c", 0, 0, 0.3883], ["Ca", "6c", 0, 0, 0.0746], ["Mn", "3b", 0, 0, 0.5], ["Mn", "6c", 0, 0, 0.4506], ["V", "6c", 0, 0, 0.3029], ["O", "6c", 0, 0, 0.3356], ["O", "18h", 0.1458, 0.8542, 0.4767], ["O", "18h", 0.1529, 0.8471, 0.569], ["O", "18h", 0.1596, 0.8404, 0.7087]]}}, "values": {"formation_energy_eV_per_atom": -2.882, "energy_above_hull_meV_per_atom": 0, "band_gap_eV": 2.44, "gap_is_direct": true, "least_direct_gap_eV": 2.44, "density_g_per_cm3": 5.33, "volume_Å3_per_atom": 14.91, "magnetic_order": "antiferromagnetic", "kind_of_order_is_decided_in_this_method": true, "net_moment_μB_per_formula_unit": 0.0, "dimensions_of_bonding": 3, "is_polar": false, "nearest_neighbours_Å": {"V–O": 1.68, "Mn–O": 1.85, "Ca–O": 2.18, "Ba–O": 2.67}, "neighbours": {"Ba1": "12 O (6 at 2.79 and 6 at 3.37 Å)", "Ba2": "12 O (6 at 2.93, 3 at 2.96 and 3 at 3.07 Å) [BaO₁₂ anticuboctahedron]", "Ba3": "12 O (3 at 2.67, 6 at 2.96 and 3 at 3.70 Å) and 3 Mn at 3.42 Å [BaO₁₂ cuboctahedron]", "Ba4": "10 O (3 at 2.68, 1 at 2.73 and 6 at 3.00 Å)", "Ca": "6 O (3 at 2.18 and 3 at 2.42 Å) [CaO₆ octahedron, uneven bonds, angles 78 to 94°]", "Mn1 and Mn2": "6 O at 1.85 to 1.99 Å [MnO₆ octahedron, angles 80 to 95°]", "V": "4 O (1 at 1.68 and 3 at 1.72 Å) [VO₄ tetrahedron]", "O1": "1 V at 1.68 Å and 4 Ba (1 at 2.73 and 3 at 3.37 Å)", "O2": "2 Mn at 1.90 and 1.99 Å (81° apart) and 4 Ba (1 at 2.67, 2 at 2.93 and 1 at 2.96 Å)", "O3": "1 Mn at 1.85 Å, 1 Ca at 2.18 Å and 4 Ba (1 at 2.68, 2 at 2.96 and 1 at 3.07 Å)", "O4": "1 V at 1.72 Å, 1 Ca at 2.42 Å and 4 Ba (1 at 2.79, 2 at 3.00 and 1 at 3.70 Å)"}, "shortest_distances_of_other_pairs_Å": {"Mn–Mn": 2.52, "Ba–Mn": 3.22, "Ba–Ca": 3.52, "Ba–V": 3.6, "Ba–Ba": 3.92}, "lowest_mixture_of_other_formulas": [{"formula": "Ba6Mn5O16", "space_group": "Cmce", "share_of_atoms": 0.397, "formation_energy_eV_per_atom": -2.586, "structure_is_from": "the Materials Project"}, {"formula": "Ba3V2O8", "space_group": "R-3m", "share_of_atoms": 0.382, "formation_energy_eV_per_atom": -3.077, "structure_is_from": "the Materials Project"}, {"formula": "Ba4CaMn2O9", "space_group": "P321", "share_of_atoms": 0.118, "formation_energy_eV_per_atom": -2.771, "structure_is_by_analogy": true}, {"formula": "CaO", "space_group": "Fm-3m", "share_of_atoms": 0.103, "formation_energy_eV_per_atom": -3.293, "structure_is_from": "the Materials Project"}], "energy_above_that_mixture_meV_per_atom": -14}, "notes_on_the_results": {"notes": ["Through its 10 to 12 O, each Ba shares faces with 6 to 7 Ba, 1 to 3 Ca, 0 to 6 Mn and 0 to 1 V, edges with 0 to 6 Ba and 0 to 6 V, and corners with 6 to 9 Ba, 0 to 3 Mn and 0 to 1 V. Through its 6 O, Ca shares faces with 8 Ba, and corners with 3 Mn and 3 V. Through its 6 O, Mn1 shares faces with 6 Ba and 2 Mn, and corners with 6 Ba. Through its 6 O, Mn2 shares faces with 7 Ba and 1 Mn, and corners with 3 Ba and 3 Ca. Through its 4 O, V shares a face with 1 Ba, edges with 6 Ba, and corners with 1 Ba and 3 Ca.", "Occupations of the d shells' natural orbitals, out of 1 for each spin, with U = 1.7 eV on Mn and 1 eV on V: Mn1, majority 0.99 × 3, 0.49 × 2 and minority 0.34 × 2, 0.14 × 3; Mn2, majority 0.99 × 3, 0.48 × 2 and minority 0.33 × 2, 0.15, 0.14 × 2; V, 0.36, 0.35 × 2, 0.30 × 2 in both spins."]}, "run_times": {"relaxation_and_ground_state": ["The learned potential PET-OMat, first guess at the structure, which DFT may not use (34 atoms): 9 s on 4 vCPUs (AMD EPYC).", "r²SCAN+U single point, 4 runs (34 atoms, 25 k-points, spin-polarised): from 24 s to 48 s (both of those: light settings) on 4 vCPUs (AMD EPYC), summing to 2.1 min.", "r²SCAN+U single point, 11 runs (spin-polarised): from 14 s (34 atoms, 32 k-points, light settings) to 69 s (68 atoms, 50 k-points) on 16 vCPUs (AMD EPYC), summing to 6.2 min.", "r²SCAN+U relaxation, 3 runs (spin-polarised): from 21 s (34 atoms, 25 k-points, 6 steps) to 37 s (68 atoms, 12 k-points, 6 steps) on 16 vCPUs (AMD EPYC), summing to 83 s.", "r²SCAN+U single point (34 atoms, 25 k-points, light settings): 40 s on 4 vCPUs (AMD EPYC).", "r²SCAN+U single point with band energies, 2 runs (68 atoms, 50 k-points, spin-polarised): 1.7 min (bands at 20 k-points) and 2.5 min (bands at 45 k-points) on 16 vCPUs (AMD EPYC).", "Together these used 3.3 vCPU-hours."]}}